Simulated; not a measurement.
{"formula": "Y4Au2O", "space_group": "P2_1/m", "property": "relaxed structure and formation energy", "method": {"name": "r²SCAN", "program": "our DFT code", "known_error": "On alloys and other crystals with few anions or none in our tests, it missed measured formation enthalpies by 0.05 eV per atom and volumes by 1.5% on average. Its competing phases and elements may have used any of our builds. Put on one zero, their energies agreed within 0.13 meV per atom in nine of ten, but about one magnetic run in fifty ended in another state."}, "notes": ["A learned potential took the relaxation's first steps, and DFT finished it. No distortion of lower symmetry was looked for, except any that an order of spins or orbitals brings, so the crystal may be unstable against one.", "The values with spin–orbit coupling rest on a further run, with no atom moved and the spins started along c. All the others leave it out. In our tests on six compounds, our DFT code and VASP differed by 0.01 eV per atom on average in the coupling's effect on the formation energy.", "The hull is built from a list of measured and predicted phases of these elements, in the same method. Most of those were relaxed by a learned potential and then loosely by DFT, which in a few left the potential's cell as it was.", "In our tests the cohesive energies of 22 transition metals missed by 0.4 eV per atom on average, and a compound carries its elements' errors in proportion.", "The states at the Fermi level are averaged over about 0.1 eV.", "A label such as Y1 counts that element's sites, in the structure's order.", "The formation energy is relative to hcp Y (ferromagnetic in r²SCAN, unlike the real metal; the moments lower that metal by about 40 meV per Y atom), fcc Au and O₂ molecules.", "Our list of phases has no other structure of this formula, so none was compared."], "caution": "Some of these results are doubtful; see the notes after them.", "values": {"formation_energy_eV_per_atom": -1.449, "energy_above_hull_meV_per_atom": 60, "cohesive_energy_eV_per_atom": 5.19, "band_gap_eV": 0.0, "states_at_fermi_level_per_eV_per_atom": 0.92, "unenhanced_sommerfeld_coefficient_mJ_per_K2_per_mol_of_atoms": 2.18, "density_g_per_cm3": 7.41, "volume_Å3_per_atom": 24.49, "magnetic_order": "ferromagnetic", "kind_of_order_is_decided_in_this_method": false, "net_moment_μB_per_formula_unit": 0.24, "formation_energy_with_spin_orbit_eV_per_atom": -1.481, "band_gap_with_spin_orbit_eV": 0.0, "dimensions_of_bonding": 3, "is_polar": false, "nearest_neighbours_Å": {"Y–O": 2.19, "Y–Au": 2.93}, "neighbours": {"Y1": "1 O at 2.19 Å, 4 Au (1 at 2.93, 1 at 2.94 and 2 at 3.67 Å) and 3 Y (1 at 3.65 and 2 at 3.69 Å)", "Y2": "1 O at 2.19 Å, 4 Au (1 at 2.95, 1 at 3.00 and 2 at 3.66 Å) and 3 Y (2 at 3.60 and 1 at 3.65 Å)", "Y3": "1 O at 2.22 Å, 4 Au at 2.94 to 3.05 Å and 8 Y at 3.34 to 3.92 Å", "Au1": "8 Y (6 at 2.93 to 2.99 and 2 at 3.66 Å)", "Au2": "8 Y (6 at 2.94 to 3.05 and 2 at 3.67 Å)", "O": "4 Y (2 at 2.19 and 2 at 2.22 Å) [OY₄ tetrahedron, angles 98 to 113°]"}, "shortest_distances_of_other_pairs_Å": {"Au–Au": 3.7}, "lowest_mixture_of_other_formulas": [{"formula": "Y2Au", "space_group": "Pnma", "share_of_atoms": 0.571, "formation_energy_eV_per_atom": -0.709, "structure_is_from": "the Materials Project"}, {"formula": "Y2O3", "space_group": "Ia-3", "share_of_atoms": 0.238, "formation_energy_eV_per_atom": -3.871, "structure_is_from": "the Materials Project"}, {"formula": "YAu", "space_group": "Cmcm", "share_of_atoms": 0.191, "formation_energy_eV_per_atom": -0.957, "structure_is_from": "the Materials Project"}], "energy_above_that_mixture_meV_per_atom": 60}, "structure": {"cell": {"a": 6.724, "b": 6.921, "c": 7.669, "beta": 106.1}, "sites": [["Y", "2e", 0.0672, 0.25, 0.3798], ["Y", "2e", 0.0923, 0.25, 0.9102], ["Y", "4f", 0.4938, 0.0084, 0.2491], ["Au", "2e", 0.7236, 0.25, 0.0467], ["Au", "2e", 0.7424, 0.25, 0.5686], ["O", "2e", 0.2671, 0.25, 0.1972]], "relaxed_in": "r²SCAN", "before_relaxation": {"source": "a calculated one from the Alexandria database", "space_group": "P2_1/m", "cell": {"a": 6.811, "b": 6.953, "c": 7.645, "beta": 105.89}, "sites": [["Y", "2e", 0.0721, 0.25, 0.3832], ["Y", "2e", 0.0943, 0.25, 0.9073], ["Y", "4f", 0.4944, 0.0072, 0.2501], ["Au", "2e", 0.7273, 0.25, 0.0492], ["Au", "2e", 0.7428, 0.25, 0.5671], ["O", "2e", 0.2688, 0.25, 0.1962]]}}, "notes_on_the_results": {"notes": ["The magnetic order is undecided, since the lowest states are too close to rank with confidence. DFT often gives a metal weak moments that the real one lacks, so this one's may not be real.", "Its states at the Fermi level have no value with spin–orbit coupling, since the ground state and the further runs with it and without it don't all have the same net moment, which may or may not be the coupling's doing."]}, "run_times": {"relaxation_and_ground_state": ["The learned potential PET-MAD, first guess at the structure, which DFT may not use (14 atoms): 14 s on 4 vCPUs (AMD EPYC).", "Our DFT code, r²SCAN single point, 2 runs (14 atoms): 18 s (96 k-points, light settings) and 39 s (24 k-points, spin-polarised) on 4 vCPUs (AMD EPYC).", "Our DFT code, r²SCAN single point, 10 runs (14 atoms): from 16 s (280 k-points) to 70 s (280 k-points, spin-polarised) on 16 vCPUs, summing to 6.1 min.", "Our DFT code, r²SCAN relaxation, 3 runs (14 atoms): from 41 s (280 k-points, 5 steps) to 77 s (120 k-points, spin-polarised, 6 steps) on 16 vCPUs (AMD EPYC), summing to 3.1 min.", "Our DFT code, r²SCAN single point with band energies (14 atoms, 280 k-points, bands at 220 k-points, spin-polarised): 2.1 min on 16 vCPUs (AMD EPYC).", "Our DFT code, r²SCAN single point with density of states (14 atoms, 60 k-points, 480-point k-mesh for the density of states, spin-polarised): 47 s on 16 vCPUs (AMD EPYC).", "Our DFT code, r²SCAN+SOC single point with density of states (14 atoms, 60 k-points, 480-point k-mesh for the density of states): 3.3 min on 16 vCPUs (AMD EPYC).", "Together these used 4.2 vCPU-hours."]}}